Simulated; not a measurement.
{"material": "amorphous SiO₂/largely crystalline HfO₂ with an oxide layer of 75% Ti and 25% Hg", "family": "dipole layers between amorphous silica and largely crystalline hafnia", "design": {"dopant": "Ti", "codopant": "Hg", "share": 25}, "added_cations_1e14_per_cm2": {"Hg": 1.81, "Ti": 5.44}, "method": "Learned potentials made this structure. NEP89 quenched the two films, and PET-MAD relaxed them, and then, with every mass set to 25 u, melted the middle of the stack at 5000 K, held it at 3200 K for 4.5 ps, cooled it to 1400 K in 9 ps and then to 100 K, and relaxed it. r²SCAN at 500 eV (PAW, Γ point, dipole correction) then relaxed it for up to 12 steps, towards 0.12 eV/Å. Atoms tagged 0 stayed where the potentials put them, and those tagged 2 moved as one body. The undoped stacks' and crystalline oxides' values were calculated beforehand in the DFT code, with the same PAW files. A threshold shift is the vacuum step of a blank, which is the same stack with a layer of HfO₂, less this stack's.", "check_against_measurements": "This method missed its check: for six elements, differences between mean shifts were 0.32 V off, where 0.25 was allowed and predicting no change gives 0.44. That supports a large change's direction, and not its size. The other quantities are unchecked. No measured shift was compared for Hg. Measured with Ti alone, in other stacks: about +0.25 V for 1 nm of its oxide (Maeng et al., Applied Physics Letters 96, 082905, 2010).", "limits": "There is no silicon channel, gate metal or fixed charge, and the layer was put at the interface by hand. The potentials have no explicit long-range electrostatics. PET-MAD's energies favour large dipoles more than r²SCAN's do, so it probably exaggerates differences between layers. The slab's free faces can set its gap. The melt's height is fixed by an assumed volume for each oxide, which the added thickness mostly repeats.", "note": "This is one small glass. Its step scatters from glass to glass by 0.6 to 1.2 V, depending on the layer, so only the mean of many is a prediction. A state's shares are as the DFT code divides it among the atoms, and another division would give other shares.", "zero_of_the_shifts": "The blank only adds HfO₂ to HfO₂, which should shift nothing, yet its vacuum step lies 0.26 ± 0.05 V from that of the stack with no layer, for an unknown cause. So the zero of these shifts is unsure by about that much, and those from the blank were mostly more negative than the measured ones.", "threshold_shift_of_all_cells_V": {"mean": -0.39, "standard_error": 0.068, "cells": 112, "mean_from_the_stack_with_no_layer": -0.12}, "r2SCAN": {"vacuum_step_hafnia_less_silica_eV": -1.64, "slab_gap_eV": 3.252, "highest_filled_state_shares": {"O": 0.8, "Si": 0.0, "Hf": 0.04, "Ti": 0.0, "Hg": 0.15}, "lowest_empty_state_shares": {"O": 0.22, "Si": 0.01, "Hf": 0.02, "Ti": 0.76, "Hg": 0.0}, "threshold_shift_V": 0.301, "largest_force_left_eV_per_angstrom": 0.112, "dopants": {"Hg": {"effective_coordination_number": 3.31, "oxygen_bond_angstrom": 2.146, "share_of_its_oxygens_on_Si": 0.25, "share_of_its_oxygens_on_Hf": 0.88}, "Ti": {"effective_coordination_number": 4.34, "oxygen_bond_angstrom": 1.843, "share_of_its_oxygens_on_Si": 0.57, "share_of_its_oxygens_on_Hf": 0.33}}, "Si_O_Si_bridges": 39, "oxygens_on_one_Si": 18, "O_O_bonds": 0}, "structure_from_the_learned_potentials": {"cell_angstrom": [10.5, 10.5, 29.0], "elements": "O Si O O O O Si O O O Si O O O Si O O Si O Si O Si O O O Si O Si Si O Si Si O O O O Si O O O O O Si O O O O O Si Si Si Si O O O O O O O O Si O O Si Si Si O O Si O Si O Hf O O O Hf Hf Hf O O O Hf Hf O O O Hf Hf O O Hf O O O O Hf O O Hf Hf Hf O O O O O O Hf O Hf O O O O O Hf O Hf Hf O Hf O Hf O O O O O O Hf O Hf O O O O O Hf Hf O O O O O Ti Hg O Ti Hg O O O O Ti O O O O O O Ti Ti O Ti O", "tags": "1010111101100101101110101000101111011100001000010010101001000001011011002222222111221221121211111221122211222111212121212121212122112212121112111111111111111111111111", "positions_angstrom": [[5.758, 5.314, 9.9], [9.276, 6.598, 8.75], [1.263, 10.128, 10.133], [2.996, 5.014, 5.033], [7.212, 1.978, 11.119], [0.889, 8.404, 14.503], [0.125, 6.952, 14.728], [4.25, 8.669, 11.467], [1.563, 6.036, 6.764], [8.423, 6.26, 10.112], [0.011, 0.349, 10.92], [9.256, 2.443, 7.317], [2.486, 1.594, 8.757], [1.407, 4.667, 18.881], [8.118, 1.306, 7.206], [9.017, 0.194, 10.23], [2.984, 5.96, 12.095], [5.619, 5.34, 8.304], [3.704, 0.663, 10.95], [2.696, 0.309, 9.728], [10.331, 10.211, 12.392], [3.418, 9.474, 7.287], [10.117, 3.484, 14.99], [8.483, 7.932, 8.231], [9.217, 1.382, 17.932], [4.455, 5.193, 5.736], [5.246, 6.572, 5.373], [1.819, 4.564, 6.1], [9.073, 0.491, 16.563], [4.248, 5.209, 7.393], [4.905, 10.163, 11.405], [0.342, 3.374, 10.233], [0.543, 6.089, 13.382], [9.221, 3.526, 10.324], [0.328, 7.123, 8.696], [7.387, 4.517, 11.816], [8.849, 2.732, 14.395], [1.046, 4.45, 11.228], [0.644, 3.569, 8.604], [4.739, 2.2, 7.45], [10.146, 8.079, 6.322], [4.772, 8.794, 6.711], [7.05, 5.775, 10.85], [6.522, 4.073, 7.784], [7.016, 1.912, 6.172], [3.622, 9.763, 8.889], [6.17, 6.789, 7.831], [9.052, 2.574, 12.795], [5.922, 2.996, 6.694], [5.887, 7.631, 6.458], [7.47, 0.732, 10.116], [8.675, 8.676, 6.806], [2.082, 9.126, 16.955], [8.685, 10.321, 6.854], [0.58, 1.886, 10.838], [0.257, 4.085, 5.997], [2.465, 3.141, 6.621], [0.548, 6.206, 16.116], [2.119, 8.528, 7.14], [7.323, 1.287, 8.621], [10.026, 3.853, 7.45], [3.101, 0.407, 6.554], [5.366, 3.873, 5.434], [4.841, 6.086, 15.115], [0.922, 7.451, 7.203], [8.216, 3.167, 11.534], [4.753, 7.126, 13.874], [9.201, 5.213, 7.851], [1.66, 5.128, 12.612], [6.314, 6.881, 11.736], [3.167, 1.871, 7.302], [7.318, 8.254, 5.968], [9.793, 2.494, 22.438], [8.438, 9.498, 23.898], [3.188, 5.994, 23.908], [8.438, 5.994, 23.9], [9.806, 5.993, 22.431], [7.136, 4.242, 23.537], [9.806, 9.495, 22.429], [9.595, 6.041, 20.254], [6.247, 6.401, 15.877], [1.822, 9.457, 20.096], [1.891, 7.744, 23.538], [7.143, 7.745, 23.529], [1.176, 0.729, 18.553], [8.38, 0.758, 21.948], [5.988, 2.496, 23.966], [0.452, 2.671, 18.537], [8.183, 7.699, 19.727], [3.13, 4.236, 21.957], [9.579, 2.468, 20.272], [1.883, 0.746, 23.545], [4.365, 9.487, 20.314], [4.15, 8.061, 18.243], [7.102, 5.884, 19.771], [7.099, 9.461, 20.077], [5.657, 9.536, 18.63], [0.736, 2.494, 23.967], [5.659, 4.242, 22.153], [5.462, 2.36, 18.61], [3.06, 4.174, 19.863], [4.554, 5.994, 22.435], [0.41, 4.242, 22.155], [5.998, 5.999, 23.958], [9.588, 9.612, 20.024], [4.313, 2.454, 20.342], [3.142, 7.746, 21.954], [5.658, 0.748, 22.153], [4.541, 2.496, 22.444], [6.696, 0.749, 18.394], [2.806, 0.739, 19.837], [6.841, 7.843, 18.11], [5.999, 9.493, 23.959], [7.459, 3.516, 14.524], [5.668, 7.746, 22.141], [7.04, 2.709, 19.861], [7.136, 0.747, 23.537], [6.376, 3.342, 17.062], [4.553, 9.496, 22.437], [0.509, 9.274, 18.502], [3.179, 2.497, 23.926], [3.044, 7.828, 19.9], [8.38, 4.235, 21.949], [8.326, 4.306, 19.87], [0.746, 5.998, 23.962], [9.468, 7.72, 18.096], [3.187, 9.497, 23.909], [5.391, 1.432, 15.265], [0.41, 0.749, 22.154], [3.128, 0.758, 21.959], [7.486, 8.06, 16.039], [3.926, 6.014, 20.314], [1.885, 4.241, 23.544], [8.43, 2.496, 23.917], [1.412, 7.368, 18.829], [0.42, 7.745, 22.145], [8.733, 1.296, 15.188], [8.393, 7.746, 21.944], [8.197, 0.819, 19.774], [0.129, 5.974, 18.036], [9.444, 4.266, 18.186], [0.746, 9.492, 23.961], [4.286, 4.072, 18.312], [1.434, 1.137, 14.638], [8.032, 9.819, 16.789], [5.267, 10.247, 14.67], [8.594, 9.663, 13.24], [1.831, 2.526, 20.05], [3.678, 8.386, 16.441], [5.586, 5.819, 18.119], [3.452, 9.62, 14.913], [10.477, 10.169, 16.458], [2.062, 3.989, 13.705], [6.288, 10.181, 10.511], [4.503, 7.024, 12.112], [3.597, 6.618, 16.033], [4.187, 0.717, 18.348], [5.277, 0.1, 12.908], [1.509, 2.944, 16.821], [4.749, 4.506, 14.835], [6.95, 9.19, 14.375], [1.512, 9.915, 15.269], [1.341, 2.918, 15.044], [5.43, 9.178, 16.388], [5.922, 3.19, 15.377], [9.04, 7.352, 14.954]]}, "structure_after_r2SCAN": {"cell_angstrom": [10.5, 10.5, 29.0], "elements": "O Si O O O O Si O O O Si O O O Si O O Si O Si O Si O O O Si O Si Si O Si Si O O O O Si O O O O O Si O O O O O Si Si Si Si O O O O O O O O Si O O Si Si Si O O Si O Si O Hf O O O Hf Hf Hf O O O Hf Hf O O O Hf Hf O O Hf O O O O Hf O O Hf Hf Hf O O O O O O Hf O Hf O O O O O Hf O Hf Hf O Hf O Hf O O O O O O Hf O Hf O O O O O Hf Hf O O O O O Ti Hg O Ti Hg O O O O Ti O O O O O O Ti Ti O Ti O", "tags": "1010111101100101101110101000101111011100001000010010101001000001011011002222222111221221121211111221122211222111212121212121212122112212121112111111111111111111111111", "positions_angstrom": [[5.796, 5.309, 9.896], [9.276, 6.598, 8.75], [1.384, 10.232, 10.245], [2.996, 5.014, 5.033], [7.299, 2.125, 11.091], [1.308, 8.677, 14.55], [0.506, 7.245, 14.779], [4.357, 8.932, 11.65], [1.563, 6.036, 6.764], [8.442, 6.288, 10.114], [0.152, 0.53, 10.964], [9.256, 2.443, 7.317], [2.486, 1.594, 8.757], [2.066, 5.029, 18.867], [8.118, 1.306, 7.206], [9.152, 0.375, 10.277], [3.106, 6.202, 11.957], [5.619, 5.34, 8.304], [3.881, 0.831, 10.884], [2.804, 0.362, 9.756], [10.536, 10.462, 12.463], [3.418, 9.474, 7.287], [10.534, 3.738, 14.8], [8.483, 7.932, 8.231], [9.786, 1.695, 18.024], [4.455, 5.193, 5.736], [5.246, 6.572, 5.373], [1.819, 4.564, 6.1], [9.557, 0.799, 16.659], [4.248, 5.209, 7.393], [5.061, 10.388, 11.494], [0.424, 3.524, 10.26], [0.828, 6.335, 13.434], [9.31, 3.676, 10.388], [0.328, 7.123, 8.696], [7.421, 4.623, 11.87], [9.187, 2.988, 14.413], [1.129, 4.637, 11.234], [0.644, 3.569, 8.604], [4.739, 2.2, 7.45], [10.146, 8.079, 6.322], [4.772, 8.794, 6.711], [7.058, 5.827, 10.842], [6.522, 4.073, 7.784], [7.016, 1.912, 6.172], [3.622, 9.763, 8.889], [6.17, 6.789, 7.831], [9.122, 2.672, 12.821], [5.922, 2.996, 6.694], [5.887, 7.631, 6.458], [7.581, 0.845, 10.144], [8.675, 8.676, 6.806], [2.575, 9.489, 17.033], [8.685, 10.321, 6.854], [0.716, 2.058, 10.876], [0.257, 4.085, 5.997], [2.465, 3.141, 6.621], [0.967, 6.541, 16.175], [2.119, 8.528, 7.14], [7.323, 1.287, 8.621], [10.026, 3.853, 7.45], [3.101, 0.407, 6.554], [5.366, 3.873, 5.434], [5.166, 6.35, 15.242], [0.922, 7.451, 7.203], [8.286, 3.298, 11.574], [4.904, 7.232, 13.916], [9.201, 5.213, 7.851], [1.845, 5.348, 12.566], [6.35, 7.006, 11.655], [3.167, 1.871, 7.302], [7.318, 8.254, 5.968], [10.455, 2.918, 22.538], [9.1, 9.922, 23.998], [3.85, 6.418, 24.008], [9.1, 6.417, 24.0], [10.468, 6.417, 22.531], [7.799, 4.665, 23.637], [10.468, 9.919, 22.529], [10.261, 6.426, 20.35], [6.617, 6.771, 15.851], [2.461, 9.874, 20.196], [2.553, 8.168, 23.638], [7.805, 8.168, 23.629], [1.815, 1.126, 18.62], [9.042, 1.182, 22.048], [6.65, 2.92, 24.066], [1.071, 3.057, 18.584], [8.799, 8.063, 19.828], [3.792, 4.66, 22.057], [10.228, 2.874, 20.354], [2.545, 1.17, 23.645], [5.025, 9.894, 20.408], [4.723, 8.482, 18.346], [7.751, 6.272, 19.898], [7.745, 9.813, 20.109], [6.269, 9.925, 18.689], [1.398, 2.918, 24.067], [6.321, 4.666, 22.253], [6.096, 2.748, 18.734], [3.68, 4.591, 19.956], [5.216, 6.418, 22.535], [1.072, 4.666, 22.255], [6.66, 6.423, 24.058], [10.238, 10.054, 20.18], [4.934, 2.881, 20.445], [3.804, 8.17, 22.054], [6.32, 1.172, 22.253], [5.204, 2.919, 22.544], [7.31, 1.139, 18.532], [3.433, 1.154, 19.934], [7.391, 8.14, 18.159], [6.661, 9.917, 24.059], [7.866, 3.877, 14.623], [6.331, 8.17, 22.241], [7.679, 3.12, 19.964], [7.798, 1.171, 23.637], [6.944, 3.641, 17.134], [5.215, 9.92, 22.537], [1.114, 9.678, 18.634], [3.841, 2.921, 24.026], [3.664, 8.24, 20.011], [9.042, 4.659, 22.049], [8.978, 4.698, 19.977], [1.408, 6.422, 24.062], [10.095, 8.138, 18.259], [3.849, 9.921, 24.009], [5.8, 1.753, 15.345], [1.072, 1.172, 22.254], [3.791, 1.182, 22.059], [7.871, 8.395, 16.049], [4.557, 6.428, 20.41], [2.547, 4.665, 23.644], [9.092, 2.92, 24.017], [2.037, 7.756, 18.948], [1.082, 8.169, 22.245], [9.151, 1.616, 15.306], [9.055, 8.17, 22.044], [8.832, 1.217, 19.884], [0.743, 6.371, 18.138], [10.062, 4.658, 18.278], [1.408, 9.915, 24.061], [4.926, 4.482, 18.421], [1.853, 1.368, 14.607], [8.492, 10.127, 16.833], [5.625, 10.589, 14.716], [8.833, 9.961, 13.292], [2.46, 2.939, 20.106], [4.168, 8.725, 16.571], [6.19, 6.199, 18.222], [3.882, 9.886, 14.986], [10.966, 10.493, 16.545], [2.413, 4.232, 13.604], [6.441, 10.277, 10.606], [4.601, 7.24, 12.162], [4.019, 6.946, 16.244], [4.804, 1.13, 18.445], [5.468, 0.45, 12.948], [1.91, 3.269, 16.748], [5.074, 4.755, 15.076], [7.225, 9.467, 14.384], [1.945, 10.182, 15.321], [1.747, 3.161, 14.971], [5.894, 9.567, 16.465], [6.352, 3.5, 15.495], [9.432, 7.672, 15.012]]}, "run_times": ["melt and quench of 2 cells with the learned potential PET-MAD, 64 runs (166 atoms): 3,304 to 5,383 s each on 4 vCPUs (AMD EPYC, Intel Xeon).", "r²SCAN relaxation, 123 runs (166 atoms): 114 to 1,283 s each on 16 vCPUs (AMD EPYC, Intel Xeon).", "HSE06 single point, 4 runs (166 atoms): 434 to 530 s each on 16 vCPUs (AMD EPYC)."]}